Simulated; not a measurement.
{"formula": "HfCoSb", "space_group": "F-43m", "property": "the elastic constants, and the bulk, shear and Young's moduli, in a hybrid", "method": {"name": "small strains in a hybrid, starting from the crystal as relaxed in r²SCAN0", "program": "dft", "run_in": "r²SCAN0", "as_run": ["The DFT code strained the relaxed crystal in r²SCAN0. Its stresses are corrected for a coarse k-mesh by runs of r²SCAN."], "in_general": "The crystal is strained slightly along each independent direction, in the hybrid that relaxed it and its own magnetic order. Each cell's atoms are relaxed on a coarse k-mesh, and r²SCAN's change of stress on a fine one corrects for that, except in a magnetic or correlated insulator, or where a strain nearly closes r²SCAN's gap. The moduli are Hill's means at 0 K. The DFT code relaxes the crystal and each strained cell's atoms, and gives the stresses. Our own scripts combine them and fit the constants."}, "notes": ["The DFT code strained the relaxed crystal in r²SCAN0. Its stresses are corrected for a coarse k-mesh by runs of r²SCAN."], "structure": {"cell": {"a": 5.985}, "sites": [["Hf", "4a", 0, 0, 0], ["Co", "4c", 0.25, 0.25, 0.25], ["Sb", "4b", 0.5, 0.5, 0.5]], "relaxed_in": "r²SCAN0", "starting_structure": "a calculated one from the Open Quantum Materials Database"}, "values": {"bulk_modulus_in_GPa": 166, "shear_modulus_in_GPa": 102, "Young's_modulus_in_GPa": 253}, "notes_on_the_results": {"notes": ["Elastic constants in GPa (atoms relaxed under strains of about 1%): C₁₁ = 331, C₁₂ = 83.3, C₄₄ = 89.0.", "A polycrystal, by Hill's mean: bulk modulus 166 GPa, shear modulus 102 GPa, Young's modulus 253 GPa, Poisson's ratio 0.25.", "Held at r²SCAN0's lattice and not its own, and with its atoms relaxed, r²SCAN gives a bulk modulus of 168 GPa and a shear modulus of 96.9 GPa."]}, "run_times": {"this_calculation": ["r²SCAN relaxation in a fixed cell for the elastic constants, 3 runs (3 atoms, 7×7×7 k-mesh): from 4 s (1 step) to 9 s (4 steps) on 4 vCPUs (AMD EPYC), summing to 22 s.", "r²SCAN0 relaxation in a fixed cell for the elastic constants, 2 runs (3 atoms, 5×5×5 k-mesh): 10 s (2 steps) and 11 s (3 steps) on 16 vCPUs (Intel Xeon).", "r²SCAN single point for the elastic constants, 4 runs (3 atoms): from 4 s (5×5×5 k-mesh) to 5 s (7×7×7 k-mesh) on 4 vCPUs (AMD EPYC), summing to 18 s.", "Together these used 8.3 vCPU-minutes."]}}